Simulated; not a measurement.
{"formula": "AgPd(SO4)2", "space_group": "C2/m", "property": "surface energy and band edges", "of": {"face": "(1 0 1)", "termination": "4 O, with S at 0.56 Å beneath it as cut"}, "method": {"name": "r²SCAN on a slab, with HSE06 for the band edges that are marked so", "program": "dft", "known_error": "Magnets with a gap are untested, and on ten faces of other crystals ionisation energies were on average 0.8 eV too low in r²SCAN and 0.4 eV off in HSE06, and up to 1.7 and 1.1 too low."}, "notes": ["The slab was started in the crystal's magnetic order, and no other was tried at the face.", "The moments are sizes, for each element's outermost atoms, however deep those lie. Each is within a sphere whose radius is about 0.4 of its atom's shortest bond, so a change in that bond at the face changes the value by that alone.", "The cut breaks 7.2 Ag–O (2.50 Å) and 3.6 Pd–O (2.24 Å) bonds per nm², for the two new faces together.", "The slab's atoms weren't shaken in DFT, so any distortion that orders the orbitals at the face may have been missed. In our tests with a U on six faces whose ions have a choice of orbitals, shaking lowered two surface energies, by 12 and 23%.", "The slab is bare and stoichiometric. A learned potential (PET-OMat) chose its cut and starting positions, from which r²SCAN relaxed it, with its middle held. A reconstruction may have been missed.", "The remaining notes are on the crystal's structure and ground state.", "r²SCAN can choose the wrong magnetic order, or give one to a crystal that really has none."], "caution": "The crystal's structure or ground state is in some doubt; see the notes after the results.", "structure": {"cell": {"a": 8.281, "b": 5.158, "c": 7.241, "beta": 88.09}, "sites": [["Ag", "2a", 0, 0, 0], ["Pd", "2c", 0, 0, 0.5], ["S", "4i", 0.3614, 0, 0.7185], ["O", "4i", 0.2643, 0, 0.5548], ["O", "4i", 0.2767, 0, 0.8966], ["O", "8j", 0.0286, 0.2629, 0.2872]], "relaxed_in": "r²SCAN", "starting_structure": "a calculated one, made by putting other elements into a structure from the Materials Project or the Crystallography Open Database and relaxing it with the learned potential PET-OMat", "slab": {"atoms": 144, "thickness_A": 16.6, "surface_cell": {"a": 5.16, "b": 21.63, "gamma": 90.0}}}, "values": {"surface_energy_J_per_m2": 0.28, "ionisation_energy_eV": 7.4, "electron_affinity_eV": 7.04, "ionisation_energy_hse06_eV": 8.1, "electron_affinity_hse06_eV": 6.87, "gap_at_face_eV": 0.35, "tensile_surface_stress_averaged_over_directions_N_per_m": 0.9, "outer_atoms_move_out_from_slab_middle_A": {"O": {"least": -0.16, "greatest": 0.23}}, "moment_within_spheres_of_topmost_atoms_μB": {"Pd": 0.53}, "their_moment_within_spheres_in_the_crystal_μB": {"Pd": 0.68}}, "ground_state": {"method": "r²SCAN", "program": "dft", "energy_above_hull_meV_per_atom": 0, "magnetic_order": "antiferromagnetic"}, "notes_on_the_results": {"notes": ["The remaining notes are on the crystal's structure and ground state.", "Without a U, the gap in r²SCAN of a compound with moments on an open d shell can be several times too narrow."]}, "run_times": {"this_property": ["The learned potential PET-OMat, first guess at the structure, which DFT may not use (24 atoms): 8 s on 4 vCPUs (Intel Xeon).", "The learned potential PET-OMat, screening and relaxations of candidate slabs, 4 runs: from 1.9 min (at most 96 atoms, 1 face) to 13 min (at most 96 atoms, 11 faces) on 16 vCPUs, summing to 22 min.", "r²SCAN relaxation in a fixed cell, 7 runs (spin-polarised, cell with vacuum): from 2.4 min (72 atoms, 10 k-points, 7 steps) to 11 min (120 atoms, 10 k-points, 9 steps) on 16 vCPUs, summing to 33 min.", "r²SCAN single point, 12 runs (spin-polarised): from 24 s (24 atoms, 108 k-points) to 5.2 min (144 atoms, 12 k-points, cell with vacuum) on 16 vCPUs, summing to 22 min.", "r²SCAN single point with band energies, 5 runs (spin-polarised): from 10 s (24 atoms, 36 k-points, bands at 1 k-point) to 6.4 min (144 atoms, 12 k-points, bands at 13 k-points, cell with vacuum) on 16 vCPUs (AMD EPYC), summing to 17 min.", "HSE06 single point with band energies (24 atoms, 36 k-points, bands at 4 k-points, spin-polarised): 72 s on 16 vCPUs (AMD EPYC).", "HSE06 single point, 3 runs (spin-polarised, cell with vacuum): from 10 min (96 atoms, 4 k-points) to 13 min (72 atoms, 8 k-points) on 16 vCPUs (AMD EPYC), summing to 35 min.", "Together these used 35 vCPU-hours.", "These runs were for 3 cuts of its faces together."]}}